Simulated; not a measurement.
{"formula": "BaAg2GeSe4", "space_group": "I222", "property": "point defect", "of": {"defect": "F on Se's site"}, "method": {"name": "HSE06 supercell at one k-point, with the atoms held where r²SCAN+rVV10 left them after a search in PBEsol, and corrected for its size", "program": "VASP 6.6.1, with our DFT code for the band gap and the permittivities, and pydefect 0.10.1 for the correction", "known_error": "Twenty donors' levels were 0.13 eV from measured ones on average, but the eight deeper than 0.1 eV were 0.3 off and the worst 1.2."}, "notes": ["Charges from +1 to −1 were calculated, in a supercell of 48 atoms whose images lie 11.0 Å apart. There, at one mean-value k-point, away from Γ, VASP relaxed nine defect structures with PBEsol, and then, with r²SCAN+rVV10, the best at each charge that the defect held. A relaxation stops, often at its first step in the second functional, once it is predicted to gain under 4 meV more in the first or 8 meV in the second, and that gain is counted. One that runs out of steps may have up to 50 meV left. The size correction (after Kumagai and Oba) uses a static permittivity of 10.3 to 14.1 by axis, from our DFT code's perturbation theory with r²SCAN. That functional gives this crystal a direct gap of only 0.42 eV, so the permittivity is a rough one, from a coarse k-mesh that avoids the points of high symmetry.", "Only the nearest neighbours are listed, so longer bonds may be left out.", "The remaining notes are on the crystal's structure and ground state.", "r²SCAN+rVV10 puts Cu's and Ag's filled d levels too high, so such a compound's gap is typically 0.6 to 1.1 eV too narrow, and can close."], "values": {"host_band_gap_eV": 0.92, "stable_charges": [1, -1], "transition_levels": [{"charges": "+1/-1", "above_valence_band_eV": 0.44, "below_conduction_band_eV": 0.48}]}, "structure": {"cell": {"a": 7.05, "b": 7.276, "c": 8.221}, "sites": [["Ag", "4i", 0, 0, 0.3148], ["Ba", "2b", 0.5, 0, 0], ["Ge", "2d", 0, 0.5, 0], ["Se", "8k", 0.1927, 0.3081, 0.8377]], "relaxed_in": "r²SCAN+rVV10", "starting_structure": "a measured one from the Crystallography Open Database"}, "ground_state": {"method": "r²SCAN+rVV10", "program": "our DFT code", "energy_above_hull_meV_per_atom": 0, "magnetic_order": "none"}, "notes_on_the_results": {"notes": ["VASP then ran HSE06 on two of the defect's structures and on the perfect cell, with the atoms held. Those are the states that were stable in r²SCAN or might become so, and the hybrid hasn't tested any other charge. The valence-band top is the perfect cell's highest level, moved by r²SCAN's step from its k-point to the true top, and the gap of 0.9 eV is HSE06's by our DFT code.", "As the Fermi level rises through the gap, the defect's charge goes from +1 to −1. (+1/−1) lies 0.44 eV above the valence-band top and 0.48 eV below the conduction-band bottom. It takes more than one electron at once (negative U), and there the charge 0 lies 0.40 eV higher by a hydrogen-like estimate.", "Counting from the valence-band top, the study from r²SCAN+rVV10's energies, in the same gap, has (+1/−1) at 0.23 eV.", "At a charge of +1, it has 1 Ge at 1.84 Å, where Se had 1 Ge at 2.36 Å and 2 Ag at 2.58 to 2.91 Å, and lies 0.8 Å off the site. At a charge of −1, it has 1 Ag at 2.30 Å and 2 Ba at 2.71 Å, where Se had 1 Ge at 2.36 Å and 2 Ag at 2.58 to 2.91 Å, and lies 1.1 Å off the site, and one Ba atom has moved 0.7 Å towards the defect's site."]}, "run_times": {"this_property": ["Our DFT code, r²SCAN single point, 2 runs (8 atoms): 8 s (4×4×4 k-mesh) and 15 s (192 k-points) on 4 vCPUs (AMD EPYC).", "Our DFT code, r²SCAN single point with band energies, 3 runs (8 atoms): from 12 s (108 k-points, bands at 4 k-points) to 30 s (108 k-points, bands at 95 k-points) on 4 vCPUs (AMD EPYC), summing to 55 s.", "Our DFT code, HSE06 single point with band energies (8 atoms, 4×4×4 k-mesh, bands at 1 k-point): 70 s on 16 vCPUs (AMD EPYC).", "Our DFT code, HSE06 single point (8 atoms, 4×4×4 k-mesh): 31 s on 16 vCPUs (AMD EPYC).", "Our DFT code, r²SCAN DFPT permittivity and Born charges with their ground state (8 atoms, 45 k-points): 7.3 min on 4 vCPUs (AMD EPYC).", "Our DFT code, r²SCAN DFPT Γ-point phonons with their ground state (8 atoms, 45 k-points): 8.6 min on 16 vCPUs (AMD EPYC).", "pydefect, finite-size charge corrections, 10 runs: 2 to 3 s each on 4 vCPUs, summing to 22 s.", "Its runs, timed or not, include those on the perfect crystal, and the semilocal search for the defect's structures."]}}